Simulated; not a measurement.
{"formula": "YAu3", "space_group": "Pmmn", "property": "relaxed structure and ground state", "method": {"name": "PBEsol", "program": "dft", "in_general": "The crystal is relaxed with density functional theory in a plane-wave PAW code, using PBEsol, a GGA functional, with spin. DFT starts from a learned potential's guess (PET-MAD or PET-OMat) where that lies near the starting structure, and from the starting structure too where the guess goes far. A few collinear magnetic orders are tried wherever a moment survives, and the relaxation keeps the starting symmetry unless such an order lowers it. All this is at 0 K, for perfectly ordered crystals, without zero-point energy, spin–orbit coupling, a Hubbard U or long-range dispersion forces."}, "values": {"volume_Å3_per_atom": 19.13, "density_g_per_cm3": 14.75, "formation_energy_eV_per_atom": -0.732, "band_gap_eV": 0.0, "magnetic_order": "none"}, "structure": {"origin_choice": 2, "cell": {"a": 4.968, "b": 6.054, "c": 5.09}, "sites": [["Y", "2a", 0.25, 0.25, 0.156], ["Au", "2b", 0.25, 0.75, 0.1696], ["Au", "4e", 0.25, 0.5064, 0.6611]], "relaxed_in": "PBEsol", "starting_structure": "a calculated one from the Materials Project", "before_relaxation": {"space_group": "Pmmn", "origin_choice": 2, "cell": {"a": 5, "b": 6.228, "c": 5.103}, "sites": [["Y", "2a", 0.25, 0.25, 0.1555], ["Au", "2b", 0.25, 0.75, 0.1691], ["Au", "4e", 0.25, 0.5077, 0.6614]]}}, "notes_on_the_results": {"notes": ["Relaxed YAu₃: space group Pmmn, 8 atoms in the primitive cell, 19.13 Å³ per atom, 14.75 g/cm³", "Neighbours: Y has 12 Au at 2.96 to 3.04 Å [anticuboctahedron]. Au1 has 8 Au (2 at 2.90, 2 at 2.98 and 4 at 3.05 Å) and 4 Y (2 at 2.99 and 2 at 3.03 Å) [anticuboctahedron]. Au2 has 8 Au at 2.90 to 3.10 Å and 4 Y (1 at 2.96, 1 at 3.00 and 2 at 3.04 Å) [anticuboctahedron].", "Formation energy: −0.732 eV per atom, from hcp Y (space group P6_3/mmc) and fcc Au (space group Fm-3m).", "Magnetism: no moments. No lower state came from starting with parallel spins.", "Band gap (PBEsol): none, so it is a metal. The density of states at the Fermi level, averaged over about 0.1 eV, is 0.33 per eV per atom."]}, "run_times": {"this_calculation": ["PBEsol single point, 5 runs (8 atoms): from 4 s (200 k-points, light settings) to 15 s (200 k-points, spin-polarised, light settings) on 4 vCPUs (AMD EPYC), summing to 41 s.", "PBEsol relaxation (8 atoms, 240 k-points, 5 steps): 11 s on 4 vCPUs (AMD EPYC).", "PBEsol relaxation (8 atoms, 588 k-points, 5 steps): 10 s on 16 vCPUs (AMD EPYC).", "PBEsol single point with band energies (8 atoms, 300 k-points, bands at 255 k-points): 45 s on 4 vCPUs (AMD EPYC).", "Together these used 9.1 vCPU-minutes."]}}